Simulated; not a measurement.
{"formula": "BaAu3GaAl", "space_group": "Cmcm", "property": "Bader charges", "method": {"name": "r²SCAN, with Bader's analysis of the density", "program": "our DFT code", "known_error": "In our tests on over 100 crystals, our DFT code's and VASP's mean charges of an element differed by 0.01 e in the median, and by about 0.3 e at most, in perchlorates, where our DFT code's match a calculation with all the electrons."}, "notes": ["A Bader charge is not an oxidation state: in a salt it's usually smaller, and in an alloy it also counts how the atoms share the space.", "Our own script averages the atoms' charges, and gives any maximum of the density on a bond between two like atoms of a non-metal or metalloid to those atoms.", "Electrons between the atoms, as in an electride, count as an atom's unless the density has a maximum there.", "The values leave out spin–orbit coupling."], "values": {"mean_charges_e": {"Ba": 1.42, "Au": -1.26, "Ga": 0.49, "Al": 1.86}, "mean_basin_volumes_Å3": {"Ba": 28.8, "Au": 31.7, "Ga": 16.4, "Al": 8.0}}, "structure": {"cell": {"a": 6.862, "b": 13.23, "c": 6.534}, "sites": [["Ba", "4c", 0, 0.2351, 0.25], ["Au", "4c", 0, 0.7145, 0.25], ["Au", "8e", 0.2195, 0, 0], ["Ga", "4c", 0, 0.9031, 0.25], ["Al", "4c", 0, 0.5276, 0.25]], "relaxed_in": "r²SCAN", "starting_structure": "a calculated one from the Alexandria database"}, "ground_state": {"method": "r²SCAN", "program": "our DFT code", "energy_above_hull_meV_per_atom": 112, "magnetic_order": "none"}, "run_times": {"this_property": ["Our DFT code, r²SCAN single point with Bader charges (12 atoms, 336 k-points): 13 s on 16 vCPUs (AMD EPYC)."]}}